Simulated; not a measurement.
{"formula": "CePtGe", "space_group": "Pmmn", "property": "relaxed structure and formation energy", "method": {"name": "r²SCAN", "program": "our DFT code", "known_error": "On alloys and other crystals with few anions or none in our tests, it missed measured formation enthalpies by 0.05 eV per atom and volumes by 1.5% on average. Its competing phases and elements may have used any of our builds. Put on one zero, their energies agreed within 0.13 meV per atom in nine of ten, but about one magnetic run in fifty ended in another state."}, "notes": ["The values with spin–orbit coupling rest on a further run, with no atom moved and the spins started along c. All the others leave it out. In our tests on six compounds, our DFT code and VASP differed by 0.01 eV per atom on average in the coupling's effect on the formation energy.", "The hull is built from a list of measured and predicted phases of these elements, in the same method. Most of those were relaxed by a learned potential and then loosely by DFT, which in a few left the potential's cell as it was.", "In our tests the cohesive energies of 22 transition metals missed by 0.4 eV per atom on average, and a compound carries its elements' errors in proportion.", "The states at the Fermi level are averaged over about 0.1 eV.", "A label such as Ce1 counts that element's sites, in the structure's order.", "The formation energy is relative to fcc Ce, fcc Pt and diamond Ge.", "r²SCAN leaves the 4f electron of trivalent Ce at the Fermi level, which can make an insulator a metal. A partly filled 4f shell has several states in r²SCAN, and a calculation can end in one that is up to 0.1 eV per atom above the lowest.", "r²SCAN can give a metal moments that are too large, or that the real one lacks, and can choose the wrong order.", "The moment on Ce is the spin alone, without the orbital moment, which opposes the spin and is usually larger."], "caution": "Some of these results are doubtful; see the notes after them.", "values": {"formation_energy_eV_per_atom": -1.171, "energy_above_hull_meV_per_atom": 0, "cohesive_energy_eV_per_atom": 5.68, "band_gap_eV": 0.0, "states_at_fermi_level_per_eV_per_atom": 0.78, "unenhanced_sommerfeld_coefficient_mJ_per_K2_per_mol_of_atoms": 1.85, "density_g_per_cm3": 10.82, "volume_Å3_per_atom": 20.87, "magnetic_order": "ferrimagnetic", "kind_of_order_is_decided_in_this_method": false, "net_moment_μB_per_formula_unit": 0.45, "formation_energy_with_spin_orbit_eV_per_atom": -1.158, "band_gap_with_spin_orbit_eV": 0.0, "states_at_fermi_level_with_spin_orbit_per_eV_per_atom": 0.83, "dimensions_of_bonding": 3, "is_polar": false, "nearest_neighbours_Å": {"Pt–Ge": 2.57, "Ce–Pt": 2.97, "Ce–Ge": 3.07}, "neighbours": {"Ce1": "6 Ge (4 at 3.07 and 2 at 3.11 Å), 6 Pt (4 at 3.23 and 2 at 3.28 Å) and 4 Ce (2 at 3.69 and 2 at 3.87 Å)", "Ce2": "6 Pt (2 at 3.10 and 4 at 3.21 Å), 6 Ge (2 at 3.18 and 4 at 3.24 Å) and 4 Ce (2 at 3.78 and 2 at 3.87 Å)", "Ce3": "6 Pt at 2.97 to 3.23 Å, 6 Ge at 3.11 to 3.31 Å and 4 Ce (1 at 3.69, 1 at 3.78 and 2 at 3.97 Å)", "Pt1": "3 Ge (2 at 2.57 and 1 at 2.59 Å), 6 Ce at 2.97 to 3.28 Å and 1 Pt at 3.31 Å", "Pt2": "4 Ge (2 at 2.59, 1 at 2.62 and 1 at 3.06 Å) and 6 Ce at 3.09 to 3.23 Å", "Ge1": "4 Pt (3 at 2.59 and 1 at 3.06 Å) and 6 Ce (3 at 3.11, 1 at 3.21 and 2 at 3.24 Å)", "Ge2": "3 Pt (2 at 2.57 and 1 at 2.62 Å), 1 Ge at 2.79 Å and 6 Ce at 3.07 to 3.31 Å"}, "lowest_mixture_of_other_formulas": [{"formula": "Ce3Pt2Ge3", "space_group": "Cmcm", "share_of_atoms": 0.444, "formation_energy_eV_per_atom": -1.095, "structure_is_from": "Alexandria"}, {"formula": "Ce3Pt4Ge4", "space_group": "Immm", "share_of_atoms": 0.306, "formation_energy_eV_per_atom": -1.054, "structure_is_from": "OQMD"}, {"formula": "Ce3Pt4Ge2", "space_group": "C2/m", "share_of_atoms": 0.25, "formation_energy_eV_per_atom": -1.131, "structure_is_from": "Alexandria"}], "energy_above_that_mixture_meV_per_atom": -79}, "structure": {"origin_choice": 2, "cell": {"a": 4.465, "b": 14.747, "c": 7.606}, "sites": [["Ce", "2a", 0.25, 0.25, 0.2031], ["Ce", "2b", 0.25, 0.75, 0.2124], ["Ce", "4e", 0.25, 0.0034, 0.2841], ["Pt", "4e", 0.25, 0.1378, 0.5755], ["Pt", "4e", 0.25, 0.6041, 0.9183], ["Ge", "4e", 0.25, 0.1036, 0.9095], ["Ge", "4e", 0.25, 0.6555, 0.5888]], "relaxed_in": "r²SCAN", "before_relaxation": {"source": "a calculated one from the Materials Project", "space_group": "Pmmn", "origin_choice": 2, "cell": {"a": 4.461, "b": 14.713, "c": 7.598}, "sites": [["Ce", "2a", 0.25, 0.25, 0.2031], ["Ce", "2b", 0.25, 0.75, 0.2088], ["Ce", "4e", 0.25, 0.0035, 0.2846], ["Pt", "4e", 0.25, 0.1396, 0.5771], ["Pt", "4e", 0.25, 0.605, 0.9185], ["Ge", "4e", 0.25, 0.1033, 0.9095], ["Ge", "4e", 0.25, 0.656, 0.5873]]}}, "measured": ["The measured magnetic order is antiferromagnetic, at low temperature (quoted by Nikiforov et al., arXiv:1806.10323, 2018).", "The measured Néel temperature is 3.4 K (quoted by Gupta and Suresh, arXiv:1408.3238, 2014).", "A real order can be non-collinear, or repeat over a longer distance than any of the few arrangements that are calculated."], "notes_on_the_results": {"notes": ["DFT reaches this structure both by itself and after a learned potential has taken the relaxation's first steps. No distortion of lower symmetry was looked for, except any that an order of spins or orbitals brings, so the crystal may be unstable against one.", "Another structure of this formula, one built by analogy with a form of GdPtGe, in space group Pnma, lies 14 meV per atom above the crystal.", "The relaxed crystal is itself among the listed phases, one from the Materials Project, and the Materials Project or the COD lists a sample in its space group.", "The magnetic order is undecided, since the lowest states are too close to rank with confidence.", "In its magnetic order, a distortion shifts atoms by up to 0.06 Å, which is averaged out in the structure that is given."]}, "run_times": {"relaxation_and_ground_state": ["The learned potential PET-MAD, first guess at the structure, which DFT may not use (24 atoms): 15 s on 4 vCPUs (AMD EPYC).", "Our DFT code, r²SCAN single point, with its SCF unconverged (24 atoms, 24 k-points, spin-polarised): 11 min on 4 vCPUs (AMD EPYC).", "Our DFT code, r²SCAN single point, with its SCF unconverged, 2 runs (48 atoms, 48 k-points, spin-polarised, light settings): 11 to 13 min each on 16 vCPUs (AMD EPYC).", "Our DFT code, r²SCAN single point, 32 runs (spin-polarised): from 3.3 min to 34 min (both of those: 24 atoms, 135 k-points, light settings) on 16 vCPUs (AMD EPYC), summing to 7.9 h.", "Our DFT code, r²SCAN single point (24 atoms, 24 k-points, spin-polarised): 8.8 min on 4 vCPUs (AMD EPYC).", "Our DFT code, r²SCAN single point, 7 runs (spin-polarised): from 5.6 min to 70 min (both of those: 48 atoms, 48 k-points, light settings) on 32 vCPUs (AMD EPYC), summing to 3.1 h.", "Our DFT code, r²SCAN relaxation, 5 runs (24 atoms, spin-polarised): from 3.3 min (30 k-points, 2 steps) to 45 min (216 k-points, 5 steps) on 16 vCPUs (AMD EPYC), summing to 1.9 h.", "Our DFT code, r²SCAN relaxation (24 atoms, 216 k-points, spin-polarised, 4 steps): 84 min on 32 vCPUs (Intel Xeon).", "Our DFT code, r²SCAN single point, 30 runs: from 15 s (24 atoms, 135 k-points, light settings) to 3.4 min (48 atoms, 108 k-points, spin-polarised) on 16 vCPUs (AMD EPYC), summing to 42 min.", "Our DFT code, r²SCAN single point, stopped by an error (24 atoms, 180 k-points, spin-polarised): 13 min on 16 vCPUs (AMD EPYC).", "Our DFT code, r²SCAN relaxation, 2 runs (spin-polarised): 2.6 min (48 atoms, 40 k-points, 5 steps) and 2.9 min (24 atoms, 80 k-points, 6 steps) on 16 vCPUs (AMD EPYC).", "Our DFT code, r²SCAN relaxation, stopped by an error (24 atoms, 216 k-points, spin-polarised): 12 min on 16 vCPUs (AMD EPYC).", "Our DFT code, r²SCAN single point with band energies (24 atoms, 216 k-points, bands at 153 k-points, spin-polarised): 5.2 min on 16 vCPUs (AMD EPYC).", "Our DFT code, r²SCAN single point with density of states (24 atoms, 40 k-points, 320-point k-mesh for the density of states, spin-polarised): 1.9 min on 16 vCPUs (AMD EPYC).", "Our DFT code, r²SCAN+SOC single point with density of states (24 atoms, 40 k-points, 320-point k-mesh for the density of states): 7.2 min on 16 vCPUs (AMD EPYC).", "Together these used 334 vCPU-hours."]}}